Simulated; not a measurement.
{"formula": "Ba2InMoO6", "space_group": "I4/mmm", "property": "electronic permittivity and Born charges", "method": {"name": "HSE06 perturbation theory, with the ions held, on the structure from r²SCAN+U (U = 2.7 eV on Mo), in its magnetic order and averaged over that order's domains", "program": "dft", "known_error": "In our tests of HSE06 on 15 magnetic insulators, beside four in which it gave no value or didn't finish, the electronic permittivity was typically 6% from the measured one, and no crystal's mean error was much over 10%, except in two compounds of Eu, whose values were 20 and 51% too high, but no tested crystal had a moment on a 4d or 5d metal."}, "notes": ["The indices and the reflectance, at normal incidence, hold well below the gap and above the vibrations, and the polarisability is by Clausius and Mossotti's relation. A single permittivity is a mean over directions, and the single index and the reflectance follow from the mean electronic permittivity. The principal indices are listed lowest first, and the birefringence is their spread.", "Tensors have x along a and y in the plane of a and b, and a Born tensor is that of the atom at its site's listed position, with a row for each direction of the field. An element's sites are numbered in the structure's order.", "The structure's stability wasn't tested in HSE06.", "The remaining notes are on the crystal's structure and ground state.", "The gap in r²SCAN+U may be too narrow, but a U on Mo or W can also open a gap in a crystal that is really a metal.", "r²SCAN+U can choose the wrong magnetic order, or give one to a crystal that really has none.", "A U can give moments to a compound with one d electron that really has none, as it does the metal SrVO₃, and VO₂, whose ions really pair."], "caution": "Some of these results are doubtful; see the notes after them.", "values": {"electronic_permittivity": 4.6, "refractive_index": 2.14, "principal_refractive_indices": [2.138, 2.138, 2.154], "birefringence": 0.016, "reflectance_below_the_gap": 0.132, "electronic_polarisability_Å3_per_formula_unit": 18.4, "electronic_permittivity_tensor": [[4.57, 0, 0], [0, 4.57, 0], [0, 0, 4.64]], "born_charges_e": [{"site": "Ba", "mean": 2.77, "tensor": [[2.72, 0, 0], [0, 2.72, 0], [0, 0, 2.87]]}, {"site": "In", "mean": 4.41, "tensor": [[4.38, 0, 0], [0, 4.38, 0], [0, 0, 4.47]]}, {"site": "Mo", "mean": 6.45, "tensor": [[6.11, 0, 0], [0, 6.11, 0], [0, 0, 7.12]]}, {"site": "O1", "mean": -2.83, "tensor": [[-1.88, 0, 0], [0, -1.88, 0], [0, 0, -4.72]]}, {"site": "O2", "mean": -2.69, "tensor": [[-3.04, -1.21, 0], [-1.21, -3.04, 0], [0, 0, -1.97]]}]}, "structure": {"cell": {"a": 5.887, "c": 8.165}, "sites": [["Ba", "4d", 0, 0.5, 0.25], ["In", "2a", 0, 0, 0], ["Mo", "2b", 0, 0, 0.5], ["O", "4e", 0, 0, 0.2667], ["O", "8h", 0.2579, 0.2579, 0]], "relaxed_in": "r²SCAN+U (U = 2.7 eV on Mo)", "starting_structure": "a calculated one from the Alexandria database"}, "ground_state": {"method": "r²SCAN+U", "program": "dft", "energy_above_hull_meV_per_atom": 0, "magnetic_order": "antiferromagnetic"}, "notes_on_the_results": {"notes": ["Where the gap without exact exchange is narrow or closed, as it is here, HSE06's electronic permittivity can be far off."]}, "run_times": {"this_property": ["HSE06 single point (20 atoms, 32 k-points, spin-polarised): 1.8 min on 16 vCPUs (AMD EPYC).", "HSE06 DFPT permittivity and Born charges with their ground state (20 atoms, 32 k-points, further k-points of its own for the field's response, spin-polarised): 9.9 min on 32 vCPUs (Intel Xeon).", "Together these used 5.7 vCPU-hours."]}}